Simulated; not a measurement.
{"property": "XPS core-level shifts at a defect", "host": "β-Si₃N₄", "formula": "Si3N4", "space_group": "P6_3/m", "defect": "Pb on a site of Si", "symbol": "Pb_Si(-2)", "charge": -2, "series": ["Core-level shifts of Pb in β-Si₃N₄", "Core-level shifts of the host's atoms around a guest on a site of Si in β-Si₃N₄"], "method": "Every value is calculated by DFT, and not measured, in the plane-wave PAW program VASP 6.6.1. The cell has 168 sites, on a lattice from r²SCAN in our DFT code, with one mean-value k-point, a cutoff of 410 eV and the PAW files N, Pb_d and Si_GW. The start is the lowest state of this charge in an earlier search of many sites, shapes and spins, in r²SCAN and HSE06. Its relaxation is in the meta-GGA r²SCAN, as a closed shell. That state's bonds, charges and core levels are used to choose at most three atoms, within 5.5 Å of the defect. On that structure, r²SCAN, the screened hybrid HSE06 and the GGA PBEsol give each one's binding energy as the difference of two total energies (ΔSCF), without and with a whole core hole. Its electron leaves the cell, the valence electrons relax, and the atoms and the other core electrons are held. The hole has no spin, and there is no spin–orbit coupling. Such an energy holds a constant of the PAW file, so only its shift is given, from a reference in the same supercell. Our own code aligns each cell with the perfect one by its far atoms' core levels, and takes out the potential of a charged defect's images, as Kumagai and Oba's point charges (Phys. Rev. B 89, 195205) in the crystal's calculated static permittivity. Bader charges are from critic2, with the smooth valence density summed in the whole density's basins, so they can differ from all-electron ones. The warm-ups start from neutral atoms' density, which in a charged cell draws a harmless warning from VASP's mixer (BRMIX).", "definitions": "A positive shift is to a higher binding energy. It's that between two peaks of one sample, with one Fermi level, in the limit of few defects. A defect that moves the Fermi level also moves all the peaks together, which isn't counted. A charged defect's own potential is counted, with no screening by free carriers or by a nearby defect of the other sign. The initial-state part is from the Kohn–Sham core level in the ground state, and the screening part is the rest, which is negative where the electrons screen the hole better than at the reference. The final state is the one that an SCF with a closed shell reached, and there are no satellites, widths or intensities. Few atoms lie beside a dilute defect, so a shift doesn't show that its peak could be seen. A small v is a vacancy.", "lab_check": "This method missed its lab check, whose mark was a mean miss of 25%. On 36 shifts of a host's atom with one or two known bonds changed, r²SCAN's mean miss was 0.63 eV, or 56% of the measured shifts' mean size (59% in HSE06 and 52% in PBEsol). Of the 34 that were measured at 0.3 eV or more, it gave 33 the right sign and 1 almost no shift, but it gave the smaller shift of Si–H in silicon the wrong sign. All are lines of O, C, Si, Ge or As, so no metal's line was checked, and none was measured at a lone defect in a bulk crystal. They are of the same bond at a surface, at an interface or in a film, where its strain, screening and charge differ. Our shift was too large in 13 of the 14 where our defect was charged (mostly O–H), and too small in 15 of the 22 where it was neutral. On 6 shifts between two forms of a guest, mostly in heavily doped or implanted samples, r²SCAN's mean miss was 2.55 eV (89%), with every sign right. Most of that miss is from two shifts in SiO₂ between forms of opposite charge, which it made about 2.5 times too large.", "known_error": "In our tests in r²SCAN, a cell about twice as large moved 35 shifts at 16 charged defects by a mean 0.02 eV (1.5% of their mean size) and at most 0.08, and 12 shifts at 6 neutral ones by a mean 0.04 eV (6%) and at most 0.15, at a deep defect in silicon. A cutoff of 600 eV with harder PAW files for the light elements moved 20 shifts by a mean 0.01 eV (0.7%). Like atoms' core levels in the perfect cells differ by up to 0.04 eV, and mostly by under 0.01, so a shift of under 0.1 eV means little. Searching 47 defects again, with three times the random moves, found a state that was over 0.1 eV lower at 5 of their 154 stable charges (3%), all in oxides.", "notes": ["Pb's PAW file holds its 5s and 5p shells frozen. It wasn't tested, but in our tests on gas molecules such files made W's and Pt's 4f shifts 31 and 4% larger than all-electron ΔSCF's in PySCF."], "lines": [{"line": "Pb 4f", "atom": "Pb1", "which": "the defect's own Pb", "neighbours_in_r²SCAN": "4 N at 2.23 to 2.59 Å", "Bader_charge_in_r²SCAN_e": 1.09, "against": "the line of Pb_Si(0) in the same crystal", "shift_eV": {"r²SCAN": -2.06, "HSE06": -2.16, "PBEsol": -2.06}, "agreement_between_methods": "The three methods agree on the sign. They span 0.10 eV, or 5% of their mean size.", "parts_in_r²SCAN_eV": {"initial_state": -2.15, "screening": 0.09}, "alignment_and_images_included_in_r²SCAN_eV": -0.87, "reference_sites_in_r²SCAN": [{"neighbours": "4 N at 2.04 to 2.06 Å", "Bader_charge_e": 1.77}]}, {"line": "N 1s", "atom": "N5", "which": "the N whose bonds the defect changes most, or one of several such, which is on or near a site of its own, 2.0 Å from the nearest part of the defect", "neighbours_in_r²SCAN": "2 Si at 1.67 Å and 1 Pb at 2.23 Å", "Bader_charge_in_r²SCAN_e": -2.12, "against": "the line of N on the same kind of site in the perfect crystal", "shift_eV": {"r²SCAN": -2.56, "HSE06": -2.56, "PBEsol": -2.44}, "shift_from_the_mean_line_of_all_its_sites_eV": {"r²SCAN": -2.46, "HSE06": -2.46, "PBEsol": -2.35}, "agreement_between_methods": "The three methods agree on the sign. They span 0.12 eV, or 5% of their mean size.", "parts_in_r²SCAN_eV": {"initial_state": -2.18, "screening": -0.38}, "alignment_and_images_included_in_r²SCAN_eV": -0.74, "reference_sites_in_r²SCAN": [{"is_this_atom's": true, "share": 0.75, "neighbours": "3 Si at 1.73 to 1.74 Å", "Bader_charge_e": -2.31, "shift_from_the_mean_eV": 0.1}, {"share": 0.25, "neighbours": "3 Si at 1.73 Å", "Bader_charge_e": -2.31, "shift_from_the_mean_eV": -0.3}]}, {"line": "N 1s", "atom": "N2", "which": "of the N at and around the defect, the one with the largest initial-state shift, which is on or near a site of its own, 1.8 Å from the nearest part of the defect", "neighbours_in_r²SCAN": "2 Si at 1.62 Å", "Bader_charge_in_r²SCAN_e": -2.2, "against": "the line of N on the same kind of site in the perfect crystal", "shift_eV": {"r²SCAN": -3.55, "HSE06": -3.59, "PBEsol": -3.4}, "shift_from_the_mean_line_of_all_its_sites_eV": {"r²SCAN": -3.85, "HSE06": -3.9, "PBEsol": -3.69}, "agreement_between_methods": "The three methods agree on the sign. They span 0.19 eV, or 5% of their mean size.", "parts_in_r²SCAN_eV": {"initial_state": -3.39, "screening": -0.16}, "alignment_and_images_included_in_r²SCAN_eV": -0.72, "reference_sites_in_r²SCAN": [{"share": 0.75, "neighbours": "3 Si at 1.73 to 1.74 Å", "Bader_charge_e": -2.31, "shift_from_the_mean_eV": 0.1}, {"is_this_atom's": true, "share": 0.25, "neighbours": "3 Si at 1.73 Å", "Bader_charge_e": -2.31, "shift_from_the_mean_eV": -0.3}]}], "structure_in_r²SCAN": {"shape": "One Pb lies between the sites, with 4 N at 2.23 to 2.59 Å. A 4-fold site of Si is empty, 1.94 Å from the Pb.", "largest_force_eV_per_Å": 0.03, "triplet_above_the_closed_shell_at_this_structure_and_k_point_eV": 3.84, "nearest_and_most_shifted_atoms": {"columns": "atom, x, y and z (Å from the defect's middle), Bader charge (e), and initial-state shift (eV; N 1s, Pb 4f and Si 2p) from its own site in the perfect crystal, or for one of the defect's own atoms from its reference", "rows": ["Pb1 -0.806 -0.541 0.001 +1.09 -2.15", "N2 2.486 1.251 0.000 -2.20 -3.39", "N3 -0.206 1.017 -1.576 -2.13 -2.17", "N4 -0.205 1.017 1.579 -2.13 -2.17", "N5 1.250 -1.401 0.001 -2.12 -2.18", "N6 -2.535 1.388 -0.001 -2.30 -0.69", "Si7 0.765 0.539 -2.841 +3.08 -1.28", "Si8 0.766 0.538 2.844 +3.08 -1.28", "Si9 -1.669 1.811 1.506 +3.07 -1.25", "Si10 -1.670 1.810 -1.509 +3.07 -1.25", "Si11 2.591 2.865 -0.002 +3.07 -1.88", "Si12 3.718 0.203 0.000 +3.07 -1.86", "Si13 1.140 -2.210 -1.450 +3.08 -1.29", "Si14 1.139 -2.212 1.452 +3.08 -1.30", "N15 -0.344 -3.188 -1.459 -2.31 -0.66", "N16 -0.345 -3.189 1.462 -2.31 -0.66"]}, "references": {"Pb_Si(0)": "One Pb lies on a 4-fold site of Si, with 4 N at 2.04 to 2.06 Å."}, "primitive_cell_Å": ["0.0000 0.0000 -2.9061", "3.8027 -6.5865 0.0000", "-7.6055 0.0000 0.0000"], "supercell_matrix": [[0, 2, 1], [0, 1, -1], [-4, -1, 0]], "nearest_image_Å": 13.2}, "run_times": ["r²SCAN relaxation in VASP, with core levels and a triplet's single point, 2 runs (168 atoms): 563 to 597 s each on 16 vCPUs (AMD EPYC, Intel Xeon).", "r²SCAN relaxation of the perfect cell in VASP, with core levels and Bader charges (168 atoms): 447 s on 16 vCPUs (AMD EPYC).", "r²SCAN single point in VASP, and its Bader charges in critic2, 3 runs (168 atoms): 265 to 388 s each on 16 vCPUs (AMD EPYC).", "r²SCAN single points without a core hole and with each, in VASP, from a semilocal warm-up, 3 runs (168 atoms): 537 to 849 s each on 16 vCPUs (AMD EPYC, Intel Xeon).", "HSE06 single point without a core hole, in VASP, from a semilocal warm-up, 3 runs (168 atoms): 615 to 684 s each on 16 vCPUs (AMD EPYC, Intel Xeon).", "HSE06 single point with a core hole, in VASP, from a semilocal warm-up, 6 runs (168 atoms): 758 to 962 s each on 16 vCPUs (AMD EPYC, Intel Xeon).", "PBEsol single points without a core hole and with each, in VASP, from a semilocal warm-up, 3 runs (168 atoms): 142 to 642 s each on 16 vCPUs (AMD EPYC, Intel Xeon).", "PBEsol single point without a core hole, in VASP, from a semilocal warm-up (168 atoms): 168 s on 16 vCPUs (AMD EPYC)."]}